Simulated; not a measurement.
{"formula": "Ag4SbTe", "space_group": "P4/mmm", "property": "plasma frequency and Fermi velocity", "method": {"name": "r²SCAN", "program": "The DFT code and BoltzTraP2 26.3.1", "known_error": "In our tests on 28 metals, its plasma frequencies missed the measured ones by 13% in the median and were mostly too high, most of all in the magnets Fe and FeSn, at 1.7 and 2.6 times the measured."}, "notes": ["BoltzTraP2 interpolated the bands from 147 irreducible k-points. The sums over the Fermi surface are at 300 K, without spin–orbit coupling. The plasma frequency is Drude's, unscreened. All electrons are taken to have one mean free path λ, which isn't calculated. Correlations that make electrons heavier are left out."], "structure": {"cell": {"a": 4.345, "c": 7.572}, "sites": [["Ag", "4i", 0, 0.5, 0.241], ["Sb", "1a", 0, 0, 0], ["Te", "1d", 0.5, 0.5, 0.5]], "relaxed_in": "r²SCAN", "starting_structure": "a calculated one from the Alexandria database"}, "values": {"plasma_frequency_eV": 3.61, "rms_fermi_velocity_1e5_m_per_s": 7.69, "resistivity_times_mean_free_path_1e-16_ohm_m2": 30.1, "lowest_plasma_frequency_eV": 2.55, "highest_plasma_frequency_eV": 4.04, "resistivity_times_mean_free_path_along_best_axis_1e-16_ohm_m2": 24.8, "resistivity_times_mean_free_path_along_worst_axis_1e-16_ohm_m2": 52.6}, "ground_state": {"method": "r²SCAN", "program": "dft", "energy_above_hull_meV_per_atom": 83, "magnetic_order": "none"}, "notes_on_the_results": {"notes": ["The plasma frequency is 4.04 eV in the ab plane and 2.55 along c, with a root mean square of 3.61. On their own k-mesh, these sums have 0.20 states per eV and atom at the Fermi level.", "The resistivity times λ is 24.8 × 10⁻¹⁶ Ω m² in the ab plane and 52.6 along c, with a harmonic mean of 30.1."]}, "run_times": {"this_property": ["r²SCAN single point with band energies, 2 runs (6 atoms, 300 k-points): 21 s (bands at 147 k-points) and 25 s (bands at 60 k-points) on 4 vCPUs (Intel Xeon).", "r²SCAN single point with band energies (6 atoms, 300 k-points, bands at 320 k-points): 13 s on 16 vCPUs (Intel Xeon).", "BoltzTraP2, band interpolation and Boltzmann transport, 2 runs (6 atoms, 3 bands): 7 s (60 irreducible k-points) and 8 s (147 irreducible k-points) on 4 vCPUs (Intel Xeon).", "Together these used 7.5 vCPU-minutes."]}}